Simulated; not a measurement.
{"formula": "Sc2S3", "space_group": "C2/m", "property": "point defect", "of": {"defect": "F on S's site", "site": ["S", "4i", 0.2622, 0, 0.7556]}, "method": {"name": "HSE06 supercell at one k-point, with the atoms held where r²SCAN left them after a search in PBEsol, and corrected for its size", "program": "VASP 6.6.1, with our DFT code for the band gap and the permittivities, and pydefect 0.10.1 for the correction"}, "notes": ["Charges from +1 to −1 were calculated, in a supercell of 50 atoms whose images lie 10.4 Å apart. There, at one mean-value k-point, away from Γ, VASP relaxed eleven defect structures with PBEsol, and then, with r²SCAN, the best at each charge that the defect held. A relaxation stops, often at its first step in the second functional, once it is predicted to gain under 4 meV more in the first or 8 meV in the second, and that gain is counted. One that runs out of steps may have up to 50 meV left. The size correction (after Kumagai and Oba) uses a static permittivity of 20 to 22 by axis. Of two sites it is on the one that is lowest at a charge of +1, by 0.11 eV in PBEsol. Its other charges were started only there, and on another site its levels may differ.", "Only the nearest neighbours are listed, so longer bonds may be left out.", "A shallow level's depth isn't the hybrid's own, since the model takes its mass and permittivity from the study in r²SCAN.", "The remaining notes are on the crystal's structure and ground state.", "The gap in r²SCAN is typically 20 to 30% too narrow, by our tests."], "caution": "Some of these results are doubtful; see the notes after them.", "structure": {"cell": {"a": 6.404, "b": 11.076, "c": 6.37, "beta": 109.55}, "sites": [["Sc", "2a", 0, 0, 0], ["Sc", "2d", 0, 0.5, 0.5], ["Sc", "4g", 0, 0.3328, 0], ["S", "4i", 0.2622, 0, 0.7556], ["S", "8j", 0.2487, 0.338, 0.7595]], "relaxed_in": "r²SCAN", "starting_structure": "a calculated one from the Materials Project"}, "values": {"host_band_gap_eV": 1.92, "stable_charges": [1, 0], "transition_levels": [{"charges": "+1/0", "above_valence_band_eV": 1.9, "below_conduction_band_eV": 0.01, "kind": "shallow donor"}]}, "ground_state": {"method": "r²SCAN", "program": "our DFT code", "energy_above_hull_meV_per_atom": 0, "magnetic_order": "none"}, "notes_on_the_results": {"notes": ["VASP then ran HSE06 on two of the defect's structures and on the perfect cell, with the atoms held. Those are the states that were stable in r²SCAN or might become so, and the hybrid hasn't tested any other charge. The valence-band top is the perfect cell's highest level, moved by r²SCAN's step from its k-point to the true top, and the gap of 1.9 eV is HSE06's by our DFT code.", "As the Fermi level rises through the gap, the defect's charge goes from +1 to 0. (+1/0) is shallow: no deeper state of its electron was found, and a hydrogen-like model with a calculated band mass of 0.47 free-electron masses binds it by roughly 0.015 eV. No negative state was found to be stable in the gap.", "Counting from the valence-band top, the study from r²SCAN's energies, in the same gap, has (+1/0) shallow, about 0.015 eV from the conduction-band bottom by a hydrogen-like model.", "At a charge of +1, it has 3 Sc at 2.15 to 2.33 Å, where S had 4 Sc at 2.57 to 2.64 Å (of which 1 Sc is now 3.46 Å away), and lies 0.6 Å off the site.", "In HSE06 some of the charge is in a band at a charge of 0, so that state is left out.", "At a charge of −1 the extra electrons spread widely from each of the search's usual starting structures that settled in PBEsol, whose conduction band lies too low. So four distorted starting structures were relaxed again at a k-point where that band lies 0.41 eV higher. None gave a settled structure with those electrons localised in the gap. A DX centre isn't ruled out.", "These further numbers aren't settled. A state at a charge of 0 isn't counted, since some of the charge is in a band. If it is counted, then by HSE06's own states, at +1 and 0, (+1/0) lies 0.11 eV inside the conduction band. The energy of so spread an electron depends on the cell. At its one k-point, the perfect crystal's lowest empty level lies 0.33 eV above the conduction-band bottom, and the electron gains up to 0.12 eV by exchange with itself.", "Another form of this crystal is 4 meV per atom lower, so this one may be unstable to a distortion that this supercell can't hold."], "on_the_method": {"known_error": "Twenty donors' levels were 0.13 eV from measured ones on average, but the eight deeper than 0.1 eV were 0.3 off and the worst 1.2."}}, "run_times": {"this_property": ["Our DFT code, r²SCAN single point (10 atoms, 36 k-points): 8 s on 4 vCPUs (AMD EPYC).", "Our DFT code, HSE06 single point with band energies (10 atoms, 80 k-points, bands at 2 k-points): 86 s on 16 vCPUs (AMD EPYC).", "Our DFT code, r²SCAN single point with band energies (10 atoms, 100 k-points, bands at 4 k-points): 8 s on 4 vCPUs (AMD EPYC).", "Our DFT code, r²SCAN DFPT Γ-point phonons, permittivity and Born charges with their ground state (10 atoms, 80 k-points, further k-points of its own for the field's response): 44 s on 16 vCPUs (AMD EPYC).", "pydefect, finite-size charge corrections, 11 runs: 2 s each on 4 vCPUs (AMD EPYC), summing to 22 s.", "Its runs, timed or not, include those on the perfect crystal, and the semilocal search for the defect's structures."]}}